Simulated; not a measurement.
{"formula": "ScCr2C2", "space_group": "Fddd", "property": "optical response and colour of a metal", "method": {"name": "r²SCAN", "program": "dft", "known_error": "In our tests on 21 metals, its reflectance near 633 nm missed the measured one by 4 percentage points in the median, but by 19 to 28 in copper, TiN and AuAl₂, and in an earlier test by 38 in VN."}, "notes": ["The spectrum is that of independent particles, without local fields or spin–orbit coupling. The free electrons' damping isn't calculated, but taken as 0.1 eV. The transitions between bands are smeared by 0.1 eV, and their lifetimes, which would smooth peaks and dips, are left out.", "A reflectance is a flat surface's at normal incidence, and the colour is that of its mirror reflection in daylight. They and ε are means over polarisations. The film is free-standing and has that mean ε, and the sunlight is AM1.5G. The sphere is far smaller than the wavelength, and a value for a range is a mean over photon energy.", "These are the figures of the magnetic order that is given, and can change much with that order. The plasma energy and colour can be far off if the moments are false.", "The lowest plasmon is taken as the first energy at which ε₁ rises through zero with an ε₂ under 2, or under 5 if that zero is sharp. The strongest peak of energy loss can lie far higher. Over 8 eV ε₁ often grazes zero, so the plasmon can be many eV wide, and another zero could have counted. Its energy hasn't been tested against measurement.", "The remaining notes are on the crystal's structure and ground state.", "r²SCAN puts the magnetic metals Cr, Fe and Co too low in energy beside many of their compounds, so one that has been made can seem unstable, most of all where that element is among its competing phases.", "r²SCAN can give a metal moments that are too large, or that the real one lacks, and can choose the wrong order."], "values": {"unscreened_plasma_energy_of_free_electrons_eV": 2.3, "least_unscreened_plasma_energy_over_polarisations_eV": 1.81, "polarisation_of_plasmon_and_onset": "along b", "lowest_plasmon_eV": 15.07, "interband_onset_eV": null, "reflectance_percent": {"450 nm": 43, "550 nm": 45, "633 nm": 49, "650 nm": 50}, "permittivity_at_633_nm": {"ε1": 1.0, "ε2": 16}, "interband_ε2": {"0.5 eV": 76, "0.75 eV": 41, "1 eV": 34, "1.25 eV": 27, "1.5 eV": 22, "2 eV": 15, "3 eV": 11, "5 eV": 12}, "colour_CIELAB": {"L*": 74, "a*": 1, "b*": 3, "C*": 3}, "sunlight_absorbed_by_an_opaque_piece_percent": 47, "daylight_through_a_10_nm_film_percent": 30, "width_of_hyperbolic_range_eV": 0.0, "absorption_of_a_small_sphere_in_water_um2_per_um3": {"400 to 700 nm": 16, "700 to 1350 nm": 5.7}, "mean_interband_ε2_from_800_to_2500_nm": 38}, "structure": {"origin_choice": 2, "cell": {"a": 6.469, "b": 8.177, "c": 8.419}, "sites": [["Sc", "8a", 0.125, 0.125, 0.125], ["Cr", "16g", 0.125, 0.125, 0.49], ["C", "16f", 0.125, 0.4106, 0.125]], "relaxed_in": "r²SCAN", "starting_structure": "a calculated one from the Alexandria database"}, "ground_state": {"method": "r²SCAN", "program": "dft", "energy_above_hull_meV_per_atom": 73, "magnetic_order": "antiferromagnetic"}, "notes_on_the_results": {"notes": ["The free electrons' plasma energy is 2.30 eV (1.8 along a, 2.8 along b and 2.2 along c). The plasmon is given for light polarised along b, where the crystal conducts best. That polarisation's ε₁ first rises through zero at 0.82 eV, but with an ε₂ of 35 that is too damped to count as a plasmon. The lowest zero that is sharp, or has little loss, is the plasmon at 15.07 eV.", "For light polarised along b, the ε₂ of the transitions between bands is already over 1 at 0.3 eV, the lowest energy that is looked at, so no onset is given. A clear window, in which it stays under 1 just above the plasmon, is looked for only where the plasmon lies under 5 eV.", "At 633 nm, by axis, ε is 2.5 + 17i along a, 1.8 + 17i along b and −1.3 + 15i along c. Depending on the polarisation, it reflects 48% along a, 49% along b and 51% along c, a contrast of 3 points.", "The absorption of a small sphere of it in water has no strong, clear peak between 0.5 and 5 eV, but rises to 39 μm² per μm³ by 5 eV. The sphere's plasmon needs ε₁ near −3.5 and a small ε₂.", "From 0.83 eV to 2.03 eV, ε₁ is negative for one polarisation and positive for another, and that is the widest of several such stretches. But to count as hyperbolic it has to be larger in size than ε₂ in both, and no such range is 0.05 eV wide. Within that stretch it comes nearest at 1.76 eV, where ε is 2.3 + 20i along a, 3.0 + 19i along b and −3.3 + 20i along c."]}, "run_times": {"this_property": ["r²SCAN single point with independent-particle optics (10 atoms, 768 k-points, 384-point k-mesh for the optics, 115 bands, k·p interpolation between the k-points, spin-polarised): 73 s on 16 vCPUs (AMD EPYC)."]}}